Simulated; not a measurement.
{"formula": "BaFe(AsO4)2", "space_group": "C2", "property": "band gap", "method": {"name": "HSE06, without phonons or spin–orbit coupling", "program": "dft", "known_error": "In our tests on 44 magnetic insulators of 3d metals, HSE06 missed the measured gap, mostly an edge of absorption, by 0.7 eV on average, and was usually too wide."}, "notes": ["The least direct gap is taken within one spin.", "HSE06's band edges were sought on its k-mesh, at points where the ground state's bands lie at or near their edges, and where its own levels pointed to a narrower gap. So a place that symmetry doesn't fix is usually taken from those bands, and is only rough.", "Coordinates of k are in the reciprocal axes of the conventional cell.", "The remaining notes are on the crystal's structure and ground state.", "r²SCAN+U can choose the wrong magnetic order, or give one to a crystal that really has none."], "caution": "The crystal's structure or ground state is in some doubt; see the notes after the results.", "values": {"band_gap_eV": 2.24, "gap_type": "indirect, but nearly direct", "valence_top_at": "zone-boundary point k = (0, 0, 0.5)", "conduction_bottom_at": "near k = (0.01, 0.34, −0.5)", "least_direct_gap_eV": 2.25, "least_direct_gap_at": "zone-boundary point k = (0, 0, 0.5)", "sizes_of_the_largest_moments_within_atomic_spheres_μB": {"Fe": 4.06, "O": 0.46}}, "structure": {"cell": {"a": 8.504, "b": 5.015, "c": 8.554, "beta": 112.13}, "sites": [["Ba", "2a", 0, 0, 0], ["Fe", "2b", 0, 0.5409, 0.5], ["As", "4c", 0.2486, 0.512, 0.2814], ["O", "4c", 0.0635, 0.1911, 0.6358], ["O", "4c", 0.0888, 0.6532, 0.3218], ["O", "4c", 0.2019, 0.5392, 0.074], ["O", "4c", 0.2197, 0.6901, 0.6601]], "relaxed_in": "r²SCAN+U (U = 2.5 eV on Fe)", "starting_structure": "a calculated one from the Alexandria database"}, "ground_state": {"method": "r²SCAN+U", "program": "dft", "energy_above_hull_meV_per_atom": 141, "band_gap_eV": 1.03, "magnetic_order": "ferromagnetic", "kind_of_order_is_decided_in_this_method": false}, "notes_on_the_results": {"notes": ["Both edges belong to the minority spin.", "The remaining notes are on the crystal's structure and ground state.", "The crystal's relaxation began in space group R32 with 12 atoms in the primitive cell, and didn't keep that symmetry.", "The magnetic order is undecided, since the lowest states are too close to rank with confidence."]}, "run_times": {"this_property": ["HSE06 single point with band energies (12 atoms, 48 k-points, bands at 4 k-points, spin-polarised): 43 s on 16 vCPUs (AMD EPYC)."]}}